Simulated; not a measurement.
{"material": "amorphous Al₀.₆P₀.₄O₁.₁₆N₀.₅ on GaN", "family": "amorphous insulators on GaN and silicon carbide", "design": {"channel": "GaN", "host": "Al", "guest": "P", "share": 0.4, "nitrogen": 0.3}, "what": "one periodic stack of amorphous Al₀.₆P₀.₄O₁.₁₆N₀.₅ and GaN(0001), with two interfaces", "formula": "Al29Ga120H18N146O61P19", "method": "Quenched from the melt with the learned potential PET-MAD, and partly relaxed in r²SCAN with the channel's inner planes held. The barriers use this stack's line-up, HSE06 edges for the channel, and dielectric-dependent PBE0 edges for the vibrating glass. The channel is two mirrored halves, whose backs are capped with hydrogen and face each other across a gap.", "check_against_measurements": {"summary": "Barriers for holes were compared with 18 photoemission values from three groups, mostly of simple oxides on GaN. A change of insulator within one group's values was 0.63 eV off, against 1.03 eV for predicting no change, but among the metal oxides alone it was hardly better than predicting no change. Barriers for electrons failed the same check (1.6 eV off, no better than no change), and oxynitrides, the interface's own dipole and the other properties are unchecked.", "properties": {"barrier for holes": {"bar": "missed, with an error in a change of 0.63 eV, where 0.5 was allowed and predicting no change gives 1.03", "least_change_taken_as_resolved": "0.65 eV"}}, "failed": {"barrier for electrons": "an error in a change of 1.63 eV, against a bar of 0.50 and 1.60 for predicting no change"}}, "known_limit": "Against 12 measured cases on GaN and SiC, ten of this method's conduction edges were within about 0.8 eV, as often high as low. MgO's was about 3 eV too low, and that of an oxide of Al and Ti 1.5 eV too high. So a change in the barrier for electrons between insulators was no better than predicting none.", "caveats": ["By our own rule, a cell is partly crystallised if its cations' strongest Bragg peak is over half a perfect crystal's. Glassy ones have 0.15 to 0.4 of it, and some lie between.", "The hybrid's gaps of these glasses can miss those of real films by about 2 eV either way. Silica's is 9.9 eV against a measured 8.9 (Afanas'ev and Stesmans, 2000), and MgO's barriers on GaN are 2.3 eV for holes and 0.1 for electrons, against a measured 1.2 and 2.8 (Supardan and colleagues, 2019)."], "against_photoemission": "This very pair wasn't compared. In the check's Al₂O₃ on GaN, the insulator's conduction edge over the channel's valence edge is 0.13 eV above the median of 3 series of measurements (whose values span 0.8 eV), and the barrier for holes is within 0.1 eV of the median of 2 series of measurements (whose values span 0.8 eV). In the check's Al₀.₆₄Ti₀.₃₆O₁.₆₈ on GaN, the insulator's conduction edge over the channel's valence edge is 1.55 eV above one group's measured value, and the barrier for holes is 0.66 eV above one group's measured value. Nitrogen moves the valence edge, and this design may miss by another amount.", "quench_ps": 13.8, "partly_crystallised": false, "strongest_bragg_peak_of_the_cations": 0.208, "barriers_ev": {"electrons": 3.564, "holes": 0.032}, "r2scan_gap_at_one_k_point_ev": 0.074, "largest_force_left_ev_angstrom": 0.164, "structure_from_learned_potential": {"lattice_angstrom": [[9.567, 5.524, 0.0], [-9.567, 5.524, 0.0], [0.0, 0.0, 46.405]], "sites_fractional": [["Ga", 0.9996, 0.5061, 0.6069], ["Ga", 0.1629, 0.8329, 0.6058], ["Ga", 0.0033, 0.0008, 0.6024], ["Ga", 0.1698, 0.3279, 0.6055], ["Ga", 0.3317, 0.6686, 0.6059], ["Ga", 0.3335, 0.1637, 0.603], ["Ga", 0.5047, 0.508, 0.6031], ["Ga", 0.6683, 0.8341, 0.6048], ["Ga", 0.4992, 0.9931, 0.604], ["Ga", 0.6583, 0.3289, 0.6037], ["Ga", 0.8332, 0.6677, 0.6017], ["Ga", 0.8305, 0.167, 0.6044], ["N", 0.1665, 0.6687, 0.5911], ["N", 0.3316, 0.9959, 0.591], ["N", 0.1697, 0.1663, 0.5888], ["N", 0.3319, 0.5, 0.5924], ["N", 0.4997, 0.8253, 0.59], ["N", 0.4974, 0.3359, 0.5908], ["N", 0.6696, 0.671, 0.5888], ["N", 0.8333, 0.0022, 0.5909], ["N", 0.6663, 0.1682, 0.5905], ["N", 0.8284, 0.4946, 0.5913], ["N", 0.0004, 0.8336, 0.5894], ["N", 0.0025, 0.3362, 0.5938], ["Ga", 0.1671, 0.6675, 0.5491], ["Ga", 0.3326, 0.9985, 0.5488], ["Ga", 0.1672, 0.167, 0.5477], ["Ga", 0.3329, 0.5005, 0.5493], ["Ga", 0.4999, 0.8316, 0.5485], ["Ga", 0.4996, 0.3337, 0.5483], ["Ga", 0.6672, 0.668, 0.5476], ["Ga", 0.8327, 0.9997, 0.5486], ["Ga", 0.6666, 0.1666, 0.5485], ["Ga", 0.8331, 0.4989, 0.5487], ["Ga", 0.0009, 0.8337, 0.5479], ["Ga", 0.0007, 0.3342, 0.5498], ["N", 0.0, 0.5, 0.5349], ["N", 0.1667, 0.8333, 0.5349], ["N", 0.0, 0.0, 0.5349], ["N", 0.1667, 0.3333, 0.5349], ["N", 0.3333, 0.6667, 0.5349], ["N", 0.3333, 0.1667, 0.5349], ["N", 0.5, 0.5, 0.5349], ["N", 0.6667, 0.8333, 0.5349], ["N", 0.5, 0.0, 0.5349], ["N", 0.6667, 0.3333, 0.5349], ["N", 0.8333, 0.6667, 0.5349], ["N", 0.8333, 0.1667, 0.5349], ["Ga", 0.0, 0.5, 0.4927], ["Ga", 0.1667, 0.8333, 0.4927], ["Ga", 0.0, 0.0, 0.4927], ["Ga", 0.1667, 0.3333, 0.4927], ["Ga", 0.3333, 0.6667, 0.4927], ["Ga", 0.3333, 0.1667, 0.4927], ["Ga", 0.5, 0.5, 0.4927], ["Ga", 0.6667, 0.8333, 0.4927], ["Ga", 0.5, 0.0, 0.4927], ["Ga", 0.6667, 0.3333, 0.4927], ["Ga", 0.8333, 0.6667, 0.4927], ["Ga", 0.8333, 0.1667, 0.4927], ["N", 0.1667, 0.6667, 0.4789], ["N", 0.3333, 1.0, 0.4789], ["N", 0.1667, 0.1667, 0.4789], ["N", 0.3333, 0.5, 0.4789], ["N", 0.5, 0.8333, 0.4789], ["N", 0.5, 0.3333, 0.4789], ["N", 0.6667, 0.6667, 0.4789], ["N", 0.8333, 1.0, 0.4789], ["N", 0.6667, 0.1667, 0.4789], ["N", 0.8333, 0.5, 0.4789], ["N", 0.0, 0.8333, 0.4789], ["N", 1.0, 0.3333, 0.4789], ["Ga", 0.1667, 0.6667, 0.4367], ["Ga", 0.3333, 1.0, 0.4367], ["Ga", 0.1667, 0.1667, 0.4367], ["Ga", 0.3333, 0.5, 0.4367], ["Ga", 0.5, 0.8333, 0.4367], ["Ga", 0.5, 0.3333, 0.4367], ["Ga", 0.6667, 0.6667, 0.4367], ["Ga", 0.8333, 1.0, 0.4367], ["Ga", 0.6667, 0.1667, 0.4367], ["Ga", 0.8333, 0.5, 0.4367], ["Ga", 0.0, 0.8333, 0.4367], ["Ga", 1.0, 0.3333, 0.4367], ["N", 0.0, 0.5, 0.4229], ["N", 0.1667, 0.8333, 0.4229], ["N", 0.0, 0.0, 0.4229], ["N", 0.1667, 0.3333, 0.4229], ["N", 0.3333, 0.6667, 0.4229], ["N", 0.3333, 0.1667, 0.4229], ["N", 0.5, 0.5, 0.4229], ["N", 0.6667, 0.8333, 0.4229], ["N", 0.5, 0.0, 0.4229], ["N", 0.6667, 0.3333, 0.4229], ["N", 0.8333, 0.6667, 0.4229], ["N", 0.8333, 0.1667, 0.4229], ["Ga", 0.0, 0.5, 0.3808], ["Ga", 0.1667, 0.8333, 0.3808], ["Ga", 0.0, 0.0, 0.3808], ["Ga", 0.1667, 0.3333, 0.3808], ["Ga", 0.3333, 0.6667, 0.3808], ["Ga", 0.3333, 0.1667, 0.3808], ["Ga", 0.5, 0.5, 0.3808], ["Ga", 0.6667, 0.8333, 0.3808], ["Ga", 0.5, 0.0, 0.3808], ["Ga", 0.6667, 0.3333, 0.3808], ["Ga", 0.8333, 0.6667, 0.3808], ["Ga", 0.8333, 0.1667, 0.3808], ["N", 0.1667, 0.6667, 0.367], ["N", 0.3333, 1.0, 0.367], ["N", 0.1667, 0.1667, 0.367], ["N", 0.3333, 0.5, 0.367], ["N", 0.5, 0.8333, 0.367], ["N", 0.5, 0.3333, 0.367], ["N", 0.6667, 0.6667, 0.367], ["N", 0.8333, 1.0, 0.367], ["N", 0.6667, 0.1667, 0.367], ["N", 0.8333, 0.5, 0.367], ["N", 0.0, 0.8333, 0.367], ["N", 1.0, 0.3333, 0.367], ["H", 0.3333, 1.0, 0.345], ["H", 0.1667, 0.1667, 0.345], ["H", 0.3333, 0.5, 0.345], ["H", 0.5, 0.8333, 0.345], ["H", 0.6667, 0.6667, 0.345], ["H", 0.6667, 0.1667, 0.345], ["H", 0.8333, 0.5, 0.345], ["H", 0.0, 0.8333, 0.345], ["H", 1.0, 0.3333, 0.345], ["Ga", 0.9985, 0.5025, 0.0019], ["Ga", 0.1745, 0.8406, 0.0064], ["Ga", 0.0044, 0.0039, 0.0011], ["Ga", 0.1655, 0.3363, 0.003], ["Ga", 0.3371, 0.6701, 0.9982], ["Ga", 0.3399, 0.1886, 0.9962], ["Ga", 0.5069, 0.5036, 0.9999], ["Ga", 0.6672, 0.835, 0.0034], ["Ga", 0.5123, 0.0101, 0.9959], ["Ga", 0.6679, 0.3366, 0.0001], ["Ga", 0.8349, 0.669, 0.0038], ["Ga", 0.8348, 0.1711, 0.9998], ["N", 0.1722, 0.6712, 0.0135], ["N", 0.3417, 0.0133, 0.009], ["N", 0.1694, 0.1692, 0.0139], ["N", 0.338, 0.5048, 0.0124], ["N", 0.4998, 0.838, 0.013], ["N", 0.5027, 0.3391, 0.0146], ["N", 0.6678, 0.6699, 0.0159], ["N", 0.8368, 0.0031, 0.013], ["N", 0.6697, 0.1699, 0.0139], ["N", 0.8332, 0.5027, 0.015], ["N", 0.0057, 0.8379, 0.0143], ["N", 0.999, 0.3357, 0.0145], ["Ga", 0.1677, 0.6657, 0.0567], ["Ga", 0.3377, 0.0049, 0.0554], ["Ga", 0.1682, 0.167, 0.0561], ["Ga", 0.3352, 0.5015, 0.0557], ["Ga", 0.4992, 0.8342, 0.0556], ["Ga", 0.5006, 0.3343, 0.0561], ["Ga", 0.6657, 0.6661, 0.0573], ["Ga", 0.8339, 0.0011, 0.0562], ["Ga", 0.667, 0.167, 0.0557], ["Ga", 0.8323, 0.499, 0.0567], ["Ga", 0.9997, 0.8339, 0.0573], ["Ga", 0.999, 0.3328, 0.0566], ["N", 0.0, 0.5, 0.0698], ["N", 0.1667, 0.8333, 0.0698], ["N", 0.0, 0.0, 0.0698], ["N", 0.1667, 0.3333, 0.0698], ["N", 0.3333, 0.6667, 0.0698], ["N", 0.3333, 0.1667, 0.0698], ["N", 0.5, 0.5, 0.0698], ["N", 0.6667, 0.8333, 0.0698], ["N", 0.5, 0.0, 0.0698], ["N", 0.6667, 0.3333, 0.0698], ["N", 0.8333, 0.6667, 0.0698], ["N", 0.8333, 0.1667, 0.0698], ["Ga", 0.0, 0.5, 0.1119], ["Ga", 0.1667, 0.8333, 0.1119], ["Ga", 0.0, 0.0, 0.1119], ["Ga", 0.1667, 0.3333, 0.1119], ["Ga", 0.3333, 0.6667, 0.1119], ["Ga", 0.3333, 0.1667, 0.1119], ["Ga", 0.5, 0.5, 0.1119], ["Ga", 0.6667, 0.8333, 0.1119], ["Ga", 0.5, 0.0, 0.1119], ["Ga", 0.6667, 0.3333, 0.1119], ["Ga", 0.8333, 0.6667, 0.1119], ["Ga", 0.8333, 0.1667, 0.1119], ["N", 0.1667, 0.6667, 0.1257], ["N", 0.3333, 1.0, 0.1257], ["N", 0.1667, 0.1667, 0.1257], ["N", 0.3333, 0.5, 0.1257], ["N", 0.5, 0.8333, 0.1257], ["N", 0.5, 0.3333, 0.1257], ["N", 0.6667, 0.6667, 0.1257], ["N", 0.8333, 1.0, 0.1257], ["N", 0.6667, 0.1667, 0.1257], ["N", 0.8333, 0.5, 0.1257], ["N", 0.0, 0.8333, 0.1257], ["N", 1.0, 0.3333, 0.1257], ["Ga", 0.1667, 0.6667, 0.1679], ["Ga", 0.3333, 1.0, 0.1679], ["Ga", 0.1667, 0.1667, 0.1679], ["Ga", 0.3333, 0.5, 0.1679], ["Ga", 0.5, 0.8333, 0.1679], ["Ga", 0.5, 0.3333, 0.1679], ["Ga", 0.6667, 0.6667, 0.1679], ["Ga", 0.8333, 1.0, 0.1679], ["Ga", 0.6667, 0.1667, 0.1679], ["Ga", 0.8333, 0.5, 0.1679], ["Ga", 0.0, 0.8333, 0.1679], ["Ga", 1.0, 0.3333, 0.1679], ["N", 0.0, 0.5, 0.1817], ["N", 0.1667, 0.8333, 0.1817], ["N", 0.0, 0.0, 0.1817], ["N", 0.1667, 0.3333, 0.1817], ["N", 0.3333, 0.6667, 0.1817], ["N", 0.3333, 0.1667, 0.1817], ["N", 0.5, 0.5, 0.1817], ["N", 0.6667, 0.8333, 0.1817], ["N", 0.5, 0.0, 0.1817], ["N", 0.6667, 0.3333, 0.1817], ["N", 0.8333, 0.6667, 0.1817], ["N", 0.8333, 0.1667, 0.1817], ["Ga", 0.0, 0.5, 0.2239], ["Ga", 0.1667, 0.8333, 0.2239], ["Ga", 0.0, 0.0, 0.2239], ["Ga", 0.1667, 0.3333, 0.2239], ["Ga", 0.3333, 0.6667, 0.2239], ["Ga", 0.3333, 0.1667, 0.2239], ["Ga", 0.5, 0.5, 0.2239], ["Ga", 0.6667, 0.8333, 0.2239], ["Ga", 0.5, 0.0, 0.2239], ["Ga", 0.6667, 0.3333, 0.2239], ["Ga", 0.8333, 0.6667, 0.2239], ["Ga", 0.8333, 0.1667, 0.2239], ["N", 0.1667, 0.6667, 0.2377], ["N", 0.3333, 1.0, 0.2377], ["N", 0.1667, 0.1667, 0.2377], ["N", 0.3333, 0.5, 0.2377], ["N", 0.5, 0.8333, 0.2377], ["N", 0.5, 0.3333, 0.2377], ["N", 0.6667, 0.6667, 0.2377], ["N", 0.8333, 1.0, 0.2377], ["N", 0.6667, 0.1667, 0.2377], ["N", 0.8333, 0.5, 0.2377], ["N", 0.0, 0.8333, 0.2377], ["N", 1.0, 0.3333, 0.2377], ["H", 0.3333, 1.0, 0.2596], ["H", 0.1667, 0.1667, 0.2596], ["H", 0.3333, 0.5, 0.2596], ["H", 0.5, 0.8333, 0.2596], ["H", 0.6667, 0.6667, 0.2596], ["H", 0.6667, 0.1667, 0.2596], ["H", 0.8333, 0.5, 0.2596], ["H", 0.0, 0.8333, 0.2596], ["H", 1.0, 0.3333, 0.2596], ["O", 0.166, 0.1249, 0.6881], ["O", 0.0147, 0.5117, 0.7921], ["O", 0.1489, 0.2968, 0.7223], ["N", 0.4032, 0.5102, 0.7237], ["O", 0.951, 0.7475, 0.7999], ["N", 0.3183, 0.1487, 0.6451], ["Al", 0.598, 0.0949, 0.78], ["O", 0.6902, 0.4546, 0.7201], ["N", 0.5523, 0.9967, 0.9562], ["O", 0.3743, 0.2474, 0.8148], ["N", 0.0456, 0.9367, 0.8466], ["P", 0.6987, 0.0943, 0.9392], ["O", 0.9118, 0.4618, 0.7352], ["O", 0.8267, 0.1623, 0.9593], ["O", 0.155, 0.1823, 0.9223], ["O", 0.6921, 0.0005, 0.7861], ["O", 0.4927, 0.7134, 0.6905], ["O", 0.47, 0.9842, 0.8886], ["O", 0.5697, 0.5444, 0.9596], ["P", 0.1216, 0.283, 0.8271], ["O", 0.4821, 0.1412, 0.6869], ["Al", 0.1635, 0.5627, 0.667], ["O", 0.9009, 0.7421, 0.7423], ["O", 0.2407, 0.6151, 0.7026], ["N", 0.9655, 0.2779, 0.8347], ["N", 0.2121, 0.4544, 0.8238], ["O", 0.3283, 0.9517, 0.7303], ["N", 0.4924, 0.9077, 0.8322], ["O", 0.1294, 0.5834, 0.9101], ["P", 0.7527, 0.5921, 0.8988], ["Al", 0.878, 0.6042, 0.723], ["O", 0.3181, 0.317, 0.7609], ["Al", 0.7415, 0.3215, 0.7246], ["N", 0.5821, 0.2048, 0.8055], ["P", 0.9795, 0.6802, 0.6567], ["Al", 0.9118, 0.2543, 0.6774], ["O", 0.4636, 0.1763, 0.9135], ["Al", 0.5566, 0.4898, 0.7066], ["O", 0.6155, 0.1615, 0.7422], ["O", 0.9949, 0.5123, 0.9638], ["Al", 0.4619, 0.8322, 0.8709], ["Al", 0.4974, 0.8319, 0.6642], ["N", 0.7062, 0.8064, 0.835], ["O", 0.9054, 0.2394, 0.7632], ["Al", 0.0684, 0.6916, 0.7942], ["O", 0.1444, 0.3216, 0.9633], ["Al", 0.7851, 0.9034, 0.8973], ["N", 0.6999, 0.8273, 0.6481], ["Al", 0.9004, 0.8433, 0.8222], ["N", 0.9041, 0.6074, 0.9045], ["P", 0.1924, 0.9506, 0.8557], ["N", 0.7261, 0.7152, 0.9164], ["Al", 0.5937, 0.8525, 0.8097], ["O", 0.072, 0.387, 0.6725], ["O", 0.3254, 0.6753, 0.6465], ["O", 0.1073, 0.8195, 0.6455], ["Al", 0.2452, 0.1754, 0.7869], ["O", 0.8294, 0.7072, 0.9648], ["N", 0.3617, 0.2836, 0.9583], ["O", 0.3564, 0.6848, 0.9578], ["O", 0.6838, 0.6448, 0.6882], ["N", 0.8906, 0.0688, 0.873], ["Al", 0.4942, 0.039, 0.7168], ["O", 0.7329, 0.1863, 0.8621], ["Al", 0.0496, 0.472, 0.8269], ["O", 0.4657, 0.3537, 0.681], ["P", 0.6226, 0.653, 0.8545], ["Al", 0.2897, 0.5981, 0.9227], ["O", 0.5909, 0.2702, 0.6447], ["O", 0.7004, 0.9673, 0.9214], ["O", 0.9734, 0.0304, 0.7455], ["P", 0.2643, 0.395, 0.7427], ["P", 0.2516, 0.3159, 0.9433], ["O", 0.0096, 0.5605, 0.8505], ["Al", 0.3235, 0.0068, 0.9028], ["O", 0.6445, 0.3204, 0.9622], ["O", 0.9813, 0.9589, 0.9066], ["N", 0.4013, 0.9437, 0.7816], ["N", 0.0216, 0.0321, 0.6425], ["Al", 0.8559, 0.0028, 0.6581], ["O", 0.5209, 0.2366, 0.8578], ["Al", 0.0122, 0.4176, 0.7604], ["P", 0.8602, 0.1756, 0.858], ["P", 0.6954, 0.6857, 0.9503], ["O", 0.3036, 0.4421, 0.923], ["O", 0.4391, 0.7456, 0.9077], ["O", 0.9674, 0.6743, 0.6895], ["P", 0.3624, 0.8995, 0.8161], ["O", 0.5631, 0.559, 0.6414], ["O", 0.1574, 0.7584, 0.7609], ["Al", 0.6277, 0.1154, 0.6665], ["O", 0.2059, 0.2949, 0.6438], ["Al", 0.0652, 0.6598, 0.8806], ["O", 0.4435, 0.6732, 0.8056], ["O", 0.3381, 0.659, 0.8565], ["Al", 0.5856, 0.1703, 0.8863], ["N", 0.3252, 0.0123, 0.8318], ["O", 0.907, 0.0983, 0.691], ["O", 0.6518, 0.7951, 0.9616], ["Al", 0.5194, 0.828, 0.9411], ["O", 0.2195, 0.7617, 0.8167], ["N", 0.0926, 0.1899, 0.7996], ["P", 0.4597, 0.2329, 0.6645], ["O", 0.1659, 0.2448, 0.8553], ["N", 0.8336, 0.6714, 0.6432], ["O", 0.713, 0.1992, 0.9163], ["Al", 0.5298, 0.3202, 0.9372], ["Al", 0.0444, 0.1215, 0.7142], ["O", 0.7627, 0.2574, 0.6902], ["O", 0.5722, 0.9738, 0.6938], ["Al", 0.0708, 0.0794, 0.8717], ["P", 0.1704, 0.1487, 0.6556], ["O", 0.1938, 0.9746, 0.9325], ["P", 0.3857, 0.6499, 0.7152], ["O", 0.8808, 0.9252, 0.7917], ["N", 0.1849, 0.9978, 0.7706], ["N", 0.4747, 0.5329, 0.8457], ["P", 0.2656, 0.9172, 0.7612], ["O", 0.0112, 0.0008, 0.9604], ["O", 0.2421, 0.0804, 0.8777], ["N", 0.6459, 0.8078, 0.8672], ["O", 0.8155, 0.1427, 0.646], ["N", 0.7385, 0.6201, 0.8654], ["Al", 0.908, 0.0903, 0.7768], ["Al", 0.9753, 0.54, 0.93], ["P", 0.3689, 0.5802, 0.8325], ["P", 0.0858, 0.0211, 0.9322], ["N", 0.5232, 0.9759, 0.6417], ["O", 0.6363, 0.4511, 0.9106], ["N", 0.008, 0.5579, 0.6462], ["P", 0.6956, 0.6769, 0.6559], ["Al", 0.9787, 0.8838, 0.7652], ["O", 0.1981, 0.4718, 0.7579], ["P", 0.4693, 0.1916, 0.8267], ["N", 0.1978, 0.8415, 0.8777]]}, "structure_after_r2scan": {"lattice_angstrom": [[9.567, 5.524, 0.0], [-9.567, 5.524, 0.0], [0.0, 0.0, 46.405]], "sites_fractional": [["Ga", 0.9982, 0.5037, 0.6073], ["Ga", 0.1607, 0.8301, 0.6063], ["Ga", 0.0021, 0.9995, 0.6027], ["Ga", 0.1691, 0.3264, 0.6056], ["Ga", 0.3296, 0.6666, 0.6061], ["Ga", 0.3319, 0.1615, 0.6034], ["Ga", 0.5039, 0.5062, 0.6032], ["Ga", 0.6678, 0.8312, 0.6054], ["Ga", 0.4977, 0.9901, 0.6047], ["Ga", 0.657, 0.3268, 0.6042], ["Ga", 0.8321, 0.6654, 0.6021], ["Ga", 0.8293, 0.1648, 0.6049], ["N", 0.1649, 0.667, 0.5911], ["N", 0.3301, 0.9938, 0.5912], ["N", 0.169, 0.1651, 0.5889], ["N", 0.3313, 0.4985, 0.5923], ["N", 0.4992, 0.8232, 0.5902], ["N", 0.4963, 0.3337, 0.5909], ["N", 0.6691, 0.6689, 0.5887], ["N", 0.8321, 0.0005, 0.5909], ["N", 0.6648, 0.1659, 0.5908], ["N", 0.8273, 0.4926, 0.5913], ["N", 0.9992, 0.832, 0.5895], ["N", 0.0015, 0.3342, 0.5939], ["Ga", 0.1669, 0.6674, 0.5493], ["Ga", 0.3323, 0.9981, 0.5491], ["Ga", 0.1672, 0.1668, 0.5479], ["Ga", 0.3327, 0.5004, 0.5495], ["Ga", 0.4999, 0.8313, 0.5489], ["Ga", 0.4995, 0.3335, 0.5485], ["Ga", 0.6673, 0.668, 0.5478], ["Ga", 0.8325, 0.9996, 0.5489], ["Ga", 0.6664, 0.1664, 0.5488], ["Ga", 0.8328, 0.4985, 0.549], ["Ga", 0.0008, 0.8335, 0.5482], ["Ga", 0.0005, 0.334, 0.55], ["N", 0.0, 0.5, 0.5349], ["N", 0.1667, 0.8333, 0.5349], ["N", 0.0, 0.0, 0.5349], ["N", 0.1667, 0.3333, 0.5349], ["N", 0.3333, 0.6667, 0.5349], ["N", 0.3333, 0.1667, 0.5349], ["N", 0.5, 0.5, 0.5349], ["N", 0.6667, 0.8333, 0.5349], ["N", 0.5, 0.0, 0.5349], ["N", 0.6667, 0.3333, 0.5349], ["N", 0.8333, 0.6667, 0.5349], ["N", 0.8333, 0.1667, 0.5349], ["Ga", 0.0, 0.5, 0.4927], ["Ga", 0.1667, 0.8333, 0.4927], ["Ga", 0.0, 0.0, 0.4927], ["Ga", 0.1667, 0.3333, 0.4927], ["Ga", 0.3333, 0.6667, 0.4927], ["Ga", 0.3333, 0.1667, 0.4927], ["Ga", 0.5, 0.5, 0.4927], ["Ga", 0.6667, 0.8333, 0.4927], ["Ga", 0.5, 0.0, 0.4927], ["Ga", 0.6667, 0.3333, 0.4927], ["Ga", 0.8333, 0.6667, 0.4927], ["Ga", 0.8333, 0.1667, 0.4927], ["N", 0.1667, 0.6667, 0.4789], ["N", 0.3333, 1.0, 0.4789], ["N", 0.1667, 0.1667, 0.4789], ["N", 0.3333, 0.5, 0.4789], ["N", 0.5, 0.8333, 0.4789], ["N", 0.5, 0.3333, 0.4789], ["N", 0.6667, 0.6667, 0.4789], ["N", 0.8333, 1.0, 0.4789], ["N", 0.6667, 0.1667, 0.4789], ["N", 0.8333, 0.5, 0.4789], ["N", 0.0, 0.8333, 0.4789], ["N", 1.0, 0.3333, 0.4789], ["Ga", 0.1667, 0.6667, 0.4367], ["Ga", 0.3333, 1.0, 0.4367], ["Ga", 0.1667, 0.1667, 0.4367], ["Ga", 0.3333, 0.5, 0.4367], ["Ga", 0.5, 0.8333, 0.4367], ["Ga", 0.5, 0.3333, 0.4367], ["Ga", 0.6667, 0.6667, 0.4367], ["Ga", 0.8333, 1.0, 0.4367], ["Ga", 0.6667, 0.1667, 0.4367], ["Ga", 0.8333, 0.5, 0.4367], ["Ga", 0.0, 0.8333, 0.4367], ["Ga", 1.0, 0.3333, 0.4367], ["N", 0.0, 0.5, 0.4229], ["N", 0.1667, 0.8333, 0.4229], ["N", 0.0, 0.0, 0.4229], ["N", 0.1667, 0.3333, 0.4229], ["N", 0.3333, 0.6667, 0.4229], ["N", 0.3333, 0.1667, 0.4229], ["N", 0.5, 0.5, 0.4229], ["N", 0.6667, 0.8333, 0.4229], ["N", 0.5, 0.0, 0.4229], ["N", 0.6667, 0.3333, 0.4229], ["N", 0.8333, 0.6667, 0.4229], ["N", 0.8333, 0.1667, 0.4229], ["Ga", 0.0, 0.5, 0.3808], ["Ga", 0.1667, 0.8333, 0.3808], ["Ga", 0.0, 0.0, 0.3808], ["Ga", 0.1667, 0.3333, 0.3808], ["Ga", 0.3333, 0.6667, 0.3808], ["Ga", 0.3333, 0.1667, 0.3808], ["Ga", 0.5, 0.5, 0.3808], ["Ga", 0.6667, 0.8333, 0.3808], ["Ga", 0.5, 0.0, 0.3808], ["Ga", 0.6667, 0.3333, 0.3808], ["Ga", 0.8333, 0.6667, 0.3808], ["Ga", 0.8333, 0.1667, 0.3808], ["N", 0.1667, 0.6667, 0.367], ["N", 0.3333, 1.0, 0.367], ["N", 0.1667, 0.1667, 0.367], ["N", 0.3333, 0.5, 0.367], ["N", 0.5, 0.8333, 0.367], ["N", 0.5, 0.3333, 0.367], ["N", 0.6667, 0.6667, 0.367], ["N", 0.8333, 1.0, 0.367], ["N", 0.6667, 0.1667, 0.367], ["N", 0.8333, 0.5, 0.367], ["N", 0.0, 0.8333, 0.367], ["N", 1.0, 0.3333, 0.367], ["H", 0.3333, 1.0, 0.345], ["H", 0.1667, 0.1667, 0.345], ["H", 0.3333, 0.5, 0.345], ["H", 0.5, 0.8333, 0.345], ["H", 0.6667, 0.6667, 0.345], ["H", 0.6667, 0.1667, 0.345], ["H", 0.8333, 0.5, 0.345], ["H", 0.0, 0.8333, 0.345], ["H", 1.0, 0.3333, 0.345], ["Ga", 0.9966, 0.5, 0.0016], ["Ga", 0.1729, 0.8393, 0.0043], ["Ga", 0.0038, 0.0028, 0.0009], ["Ga", 0.1647, 0.3346, 0.0027], ["Ga", 0.3358, 0.6686, 0.998], ["Ga", 0.3396, 0.1876, 0.996], ["Ga", 0.5059, 0.5027, 0.9999], ["Ga", 0.6661, 0.8338, 0.0029], ["Ga", 0.5117, 0.0089, 0.9957], ["Ga", 0.666, 0.3343, 0.9999], ["Ga", 0.8337, 0.6683, 0.0037], ["Ga", 0.8341, 0.1699, 0.9991], ["N", 0.1702, 0.6695, 0.0132], ["N", 0.3412, 0.0123, 0.0094], ["N", 0.1689, 0.168, 0.014], ["N", 0.3367, 0.5034, 0.0126], ["N", 0.4988, 0.8362, 0.0132], ["N", 0.5017, 0.3386, 0.0148], ["N", 0.6671, 0.6696, 0.0161], ["N", 0.836, 0.0021, 0.013], ["N", 0.67, 0.1685, 0.014], ["N", 0.8314, 0.5015, 0.015], ["N", 0.0048, 0.837, 0.0144], ["N", 0.9982, 0.3337, 0.0146], ["Ga", 0.1676, 0.6661, 0.0561], ["Ga", 0.3373, 0.0045, 0.0548], ["Ga", 0.1681, 0.1668, 0.0559], ["Ga", 0.3349, 0.5013, 0.0555], ["Ga", 0.499, 0.834, 0.0554], ["Ga", 0.5002, 0.334, 0.0559], ["Ga", 0.6657, 0.6663, 0.0572], ["Ga", 0.8337, 0.001, 0.0558], ["Ga", 0.6669, 0.1667, 0.0555], ["Ga", 0.8319, 0.4988, 0.0565], ["Ga", 0.0001, 0.834, 0.0569], ["Ga", 0.9988, 0.3324, 0.0563], ["N", 0.0, 0.5, 0.0698], ["N", 0.1667, 0.8333, 0.0698], ["N", 0.0, 0.0, 0.0698], ["N", 0.1667, 0.3333, 0.0698], ["N", 0.3333, 0.6667, 0.0698], ["N", 0.3333, 0.1667, 0.0698], ["N", 0.5, 0.5, 0.0698], ["N", 0.6667, 0.8333, 0.0698], ["N", 0.5, 0.0, 0.0698], ["N", 0.6667, 0.3333, 0.0698], ["N", 0.8333, 0.6667, 0.0698], ["N", 0.8333, 0.1667, 0.0698], ["Ga", 0.0, 0.5, 0.1119], ["Ga", 0.1667, 0.8333, 0.1119], ["Ga", 0.0, 0.0, 0.1119], ["Ga", 0.1667, 0.3333, 0.1119], ["Ga", 0.3333, 0.6667, 0.1119], ["Ga", 0.3333, 0.1667, 0.1119], ["Ga", 0.5, 0.5, 0.1119], ["Ga", 0.6667, 0.8333, 0.1119], ["Ga", 0.5, 0.0, 0.1119], ["Ga", 0.6667, 0.3333, 0.1119], ["Ga", 0.8333, 0.6667, 0.1119], ["Ga", 0.8333, 0.1667, 0.1119], ["N", 0.1667, 0.6667, 0.1257], ["N", 0.3333, 1.0, 0.1257], ["N", 0.1667, 0.1667, 0.1257], ["N", 0.3333, 0.5, 0.1257], ["N", 0.5, 0.8333, 0.1257], ["N", 0.5, 0.3333, 0.1257], ["N", 0.6667, 0.6667, 0.1257], ["N", 0.8333, 1.0, 0.1257], ["N", 0.6667, 0.1667, 0.1257], ["N", 0.8333, 0.5, 0.1257], ["N", 0.0, 0.8333, 0.1257], ["N", 1.0, 0.3333, 0.1257], ["Ga", 0.1667, 0.6667, 0.1679], ["Ga", 0.3333, 1.0, 0.1679], ["Ga", 0.1667, 0.1667, 0.1679], ["Ga", 0.3333, 0.5, 0.1679], ["Ga", 0.5, 0.8333, 0.1679], ["Ga", 0.5, 0.3333, 0.1679], ["Ga", 0.6667, 0.6667, 0.1679], ["Ga", 0.8333, 1.0, 0.1679], ["Ga", 0.6667, 0.1667, 0.1679], ["Ga", 0.8333, 0.5, 0.1679], ["Ga", 0.0, 0.8333, 0.1679], ["Ga", 1.0, 0.3333, 0.1679], ["N", 0.0, 0.5, 0.1817], ["N", 0.1667, 0.8333, 0.1817], ["N", 0.0, 0.0, 0.1817], ["N", 0.1667, 0.3333, 0.1817], ["N", 0.3333, 0.6667, 0.1817], ["N", 0.3333, 0.1667, 0.1817], ["N", 0.5, 0.5, 0.1817], ["N", 0.6667, 0.8333, 0.1817], ["N", 0.5, 0.0, 0.1817], ["N", 0.6667, 0.3333, 0.1817], ["N", 0.8333, 0.6667, 0.1817], ["N", 0.8333, 0.1667, 0.1817], ["Ga", 0.0, 0.5, 0.2239], ["Ga", 0.1667, 0.8333, 0.2239], ["Ga", 0.0, 0.0, 0.2239], ["Ga", 0.1667, 0.3333, 0.2239], ["Ga", 0.3333, 0.6667, 0.2239], ["Ga", 0.3333, 0.1667, 0.2239], ["Ga", 0.5, 0.5, 0.2239], ["Ga", 0.6667, 0.8333, 0.2239], ["Ga", 0.5, 0.0, 0.2239], ["Ga", 0.6667, 0.3333, 0.2239], ["Ga", 0.8333, 0.6667, 0.2239], ["Ga", 0.8333, 0.1667, 0.2239], ["N", 0.1667, 0.6667, 0.2377], ["N", 0.3333, 1.0, 0.2377], ["N", 0.1667, 0.1667, 0.2377], ["N", 0.3333, 0.5, 0.2377], ["N", 0.5, 0.8333, 0.2377], ["N", 0.5, 0.3333, 0.2377], ["N", 0.6667, 0.6667, 0.2377], ["N", 0.8333, 1.0, 0.2377], ["N", 0.6667, 0.1667, 0.2377], ["N", 0.8333, 0.5, 0.2377], ["N", 0.0, 0.8333, 0.2377], ["N", 1.0, 0.3333, 0.2377], ["H", 0.3333, 1.0, 0.2596], ["H", 0.1667, 0.1667, 0.2596], ["H", 0.3333, 0.5, 0.2596], ["H", 0.5, 0.8333, 0.2596], ["H", 0.6667, 0.6667, 0.2596], ["H", 0.6667, 0.1667, 0.2596], ["H", 0.8333, 0.5, 0.2596], ["H", 0.0, 0.8333, 0.2596], ["H", 1.0, 0.3333, 0.2596], ["O", 0.1638, 0.1253, 0.6883], ["O", 0.0053, 0.5014, 0.792], ["O", 0.1416, 0.294, 0.7227], ["N", 0.3995, 0.5056, 0.7244], ["O", 0.9396, 0.7325, 0.8], ["N", 0.3158, 0.1481, 0.6453], ["Al", 0.5891, 0.0854, 0.78], ["O", 0.6833, 0.4489, 0.7203], ["N", 0.5499, 0.9897, 0.9566], ["O", 0.3644, 0.2345, 0.8149], ["N", 0.0336, 0.9216, 0.8466], ["P", 0.6942, 0.0873, 0.9389], ["O", 0.9045, 0.4538, 0.7352], ["O", 0.8227, 0.1566, 0.9589], ["O", 0.1503, 0.1756, 0.9224], ["O", 0.6811, 0.9889, 0.7864], ["O", 0.4869, 0.7039, 0.6897], ["O", 0.4609, 0.9699, 0.8887], ["O", 0.5671, 0.541, 0.9607], ["P", 0.1118, 0.2722, 0.8272], ["O", 0.4757, 0.1373, 0.6872], ["Al", 0.1599, 0.5546, 0.6683], ["O", 0.8933, 0.7348, 0.742], ["O", 0.2396, 0.6167, 0.7026], ["N", 0.9559, 0.268, 0.8349], ["N", 0.2022, 0.443, 0.8242], ["O", 0.3176, 0.9503, 0.7307], ["N", 0.4803, 0.8915, 0.832], ["O", 0.1237, 0.5765, 0.9113], ["P", 0.7442, 0.581, 0.8991], ["Al", 0.8706, 0.5966, 0.7227], ["O", 0.3071, 0.3065, 0.761], ["Al", 0.7328, 0.3153, 0.725], ["N", 0.5757, 0.194, 0.8062], ["P", 0.9765, 0.673, 0.6569], ["Al", 0.9039, 0.2468, 0.6778], ["O", 0.454, 0.1619, 0.9133], ["Al", 0.5497, 0.4884, 0.7069], ["O", 0.6064, 0.1554, 0.7427], ["O", 0.9784, 0.492, 0.9639], ["Al", 0.454, 0.8197, 0.8702], ["Al", 0.4769, 0.8218, 0.6657], ["N", 0.6964, 0.7906, 0.8346], ["O", 0.8975, 0.2304, 0.7637], ["Al", 0.0591, 0.6813, 0.793], ["O", 0.1403, 0.314, 0.9635], ["Al", 0.7779, 0.8939, 0.8967], ["N", 0.7058, 0.8226, 0.6474], ["Al", 0.8915, 0.8314, 0.821], ["N", 0.8957, 0.5977, 0.9053], ["P", 0.1816, 0.9378, 0.8555], ["N", 0.7191, 0.7066, 0.9166], ["Al", 0.5824, 0.8386, 0.809], ["O", 0.0643, 0.3789, 0.6734], ["O", 0.3165, 0.6699, 0.6464], ["O", 0.1036, 0.8126, 0.6457], ["Al", 0.236, 0.1668, 0.7866], ["O", 0.8256, 0.7032, 0.965], ["N", 0.3578, 0.2779, 0.9583], ["O", 0.3526, 0.6795, 0.9578], ["O", 0.6822, 0.64, 0.6882], ["N", 0.8814, 0.0568, 0.8725], ["Al", 0.4834, 0.0338, 0.7174], ["O", 0.7217, 0.1708, 0.8624], ["Al", 0.0397, 0.4622, 0.8266], ["O", 0.4634, 0.3517, 0.6811], ["P", 0.6128, 0.6403, 0.8544], ["Al", 0.2847, 0.5909, 0.9225], ["O", 0.5875, 0.2655, 0.645], ["O", 0.695, 0.9601, 0.9214], ["O", 0.969, 0.0256, 0.7452], ["P", 0.2608, 0.3918, 0.7426], ["P", 0.2462, 0.3078, 0.9431], ["O", 0.0, 0.5413, 0.8525], ["Al", 0.3134, 0.9942, 0.9019], ["O", 0.6291, 0.3012, 0.9629], ["O", 0.9727, 0.9517, 0.9072], ["N", 0.3909, 0.934, 0.7817], ["N", 0.0205, 0.0306, 0.6427], ["Al", 0.853, 0.9976, 0.6582], ["O", 0.5093, 0.2238, 0.8581], ["Al", 0.0062, 0.4085, 0.7601], ["P", 0.8503, 0.1633, 0.8575], ["P", 0.6914, 0.6809, 0.9503], ["O", 0.2984, 0.4349, 0.9232], ["O", 0.4345, 0.7359, 0.9077], ["O", 0.9643, 0.6686, 0.6898], ["P", 0.3517, 0.8871, 0.8159], ["O", 0.5612, 0.5548, 0.6413], ["O", 0.1493, 0.7504, 0.7604], ["Al", 0.618, 0.1058, 0.6674], ["O", 0.2028, 0.2939, 0.6439], ["Al", 0.0562, 0.649, 0.8809], ["O", 0.434, 0.6589, 0.8059], ["O", 0.3295, 0.6458, 0.8571], ["Al", 0.5751, 0.1559, 0.8855], ["N", 0.3156, 0.9992, 0.8323], ["O", 0.9007, 0.0913, 0.6914], ["O", 0.6482, 0.7907, 0.9619], ["Al", 0.5157, 0.8223, 0.9403], ["O", 0.2073, 0.7499, 0.8166], ["N", 0.082, 0.1764, 0.8004], ["P", 0.4571, 0.231, 0.6647], ["O", 0.1557, 0.2355, 0.8557], ["N", 0.8307, 0.6624, 0.6434], ["O", 0.7054, 0.192, 0.9164], ["Al", 0.5217, 0.3052, 0.9366], ["Al", 0.0409, 0.1202, 0.7142], ["O", 0.7538, 0.2472, 0.6909], ["O", 0.5565, 0.9638, 0.6949], ["Al", 0.0612, 0.0675, 0.8704], ["P", 0.1685, 0.1484, 0.6558], ["O", 0.1865, 0.966, 0.9327], ["P", 0.3873, 0.6566, 0.7167], ["O", 0.8723, 0.915, 0.791], ["N", 0.1741, 0.9875, 0.7715], ["N", 0.4644, 0.5193, 0.8463], ["P", 0.2555, 0.9092, 0.7613], ["O", 0.0087, 0.9974, 0.9607], ["O", 0.2303, 0.0678, 0.8775], ["N", 0.6375, 0.7948, 0.8674], ["O", 0.8112, 0.137, 0.6461], ["N", 0.7269, 0.6059, 0.8661], ["Al", 0.9, 0.0811, 0.7764], ["Al", 0.9675, 0.5295, 0.9302], ["P", 0.3595, 0.5674, 0.8327], ["P", 0.0796, 0.0138, 0.932], ["N", 0.5164, 0.9681, 0.6424], ["O", 0.6288, 0.4421, 0.9119], ["N", 0.0044, 0.5502, 0.6467], ["P", 0.6942, 0.6715, 0.656], ["Al", 0.9713, 0.8779, 0.7641], ["O", 0.1922, 0.4653, 0.7587], ["P", 0.4603, 0.1801, 0.8266], ["N", 0.1875, 0.8303, 0.8781]]}, "definitions": "The barrier for holes is the channel's valence edge less the insulator's, and that for electrons is the insulator's conduction edge less the channel's. By our own rule, the glass's valence edge passes over one filled level for every 20 anions, which in oxides usually puts it 0.2 to 0.7 eV under the highest, and with nitrogen can put it further. Its conduction edge passes over up to as many empty levels that are spread over fewer than ten atoms.", "run_times": ["r²SCAN and HSE06 on the channel's crystal (4 atoms): 11 s on 16 vCPUs (Intel Xeon).", "melt, quench and vibrations of the glass with PET-MAD, 6 runs (119 atoms): 1,850 to 2,402 s each on 4 vCPUs (AMD EPYC).", "r²SCAN relaxation of the glass in the DFT code, with no result: 1,349 s on 16 vCPUs (Intel Xeon).", "r²SCAN relaxation of the glass in the DFT code, 5 runs (119 atoms): 199 to 255 s each on 16 vCPUs (AMD EPYC, Intel Xeon).", "levels of the glass in the DFT code, once with HSE06 and twice with dielectric-dependent PBE0, 5 runs (119 atoms): 127 to 495 s each on 16 vCPUs (AMD EPYC, Intel Xeon).", "melt and quench of the insulator on the channel with PET-MAD, 10 runs (303 atoms): 681 to 2,543 s each on 16 vCPUs (AMD EPYC, Intel Xeon).", "r²SCAN relaxation of the stack in the DFT code, 10 runs (393 atoms): 301 to 726 s each on 16 vCPUs (AMD EPYC, Intel Xeon)."]}